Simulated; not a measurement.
{"material": "amorphous Zr₄₅Hf₂₇Ta₁₇Al₁₁ oxide", "family": "amorphous high-κ oxides", "design": {"base": "Zr", "second": "Hf", "second_percent": 27, "third": "Al", "third_percent": 11, "fourth": "Ta", "fourth_percent": 17, "nitrogen": 0}, "nominal_atomic_percent": {"Al": 3.63, "Hf": 8.91, "O": 67.0, "Ta": 5.61, "Zr": 14.85}, "method": "One cell of this glass, which learned potentials quenched from the melt and DFT then relaxed. One cell's values scatter about the glass's. Springs kept the hot anions from pairing. So fast a quench leaves more disorder than a real glass has, and the composition may really crystallise or unmix. VASP then calculated the cells in r²SCAN+rVV10 at one k-point, without spin. A cell counts as relaxed if no force is over 0.15 eV/Å. A learned potential proposes how the ions follow a strain or a field, and directions in which it slides are pinned. That can leave one cell's modulus a fifth too high. The moduli are Voigt's averages, an upper bound. Neighbours are counted within 1.32 times the cation's usual distance to its three nearest anions, and their means are over the cations. The mean bond length averages each kind of bond's median. The formation energy is from the elements' crystals and molecules, whose runs had their own cutoff and k-meshes, with no correction. The electrons' responses are plain r²SCAN's. The spectrum is of independent electrons on a finer mesh, with the empty bands raised by HSE06's shift. Tauc's line is fitted where α is 30,000 to 200,000 per cm, and no gap is given where it ends well below the cells' lowest transitions. The index is at 633 nm, from ε∞ in a finite field, with that spectrum's dispersion.", "check_against_measurements": {"summary": "Against measurements on dense films and bulk glasses of oxides and oxynitrides, this method's mean error, and its root-mean-square error in a change, were: density 1% low and 5% (45 cases); Young's modulus 18% low and 21% (29 cases); index 1% high and 3% (34 cases); dielectric constant κ 3% low and 37% (76 cases); Tauc gap 13% low and 23% (31 cases, and 1 with no value). Over amorphous materials of all sorts, they were 1% high and 2% for 50 bond lengths, and 1% high and 13% for 53 coordination numbers. No formation energy or thermal conductivity was compared.", "properties": {"density": {"bar": "met", "least_change_taken_as_resolved": "12%"}, "Young's modulus": {"bar": "missed, with an error in a change of 21% (23% among films), against a bar of 11% and 64% for predicting no change", "least_change_taken_as_resolved": "26%"}, "refractive index": {"bar": "missed, with an error in a change of 4.1% among films, against a bar of 3.5% and 19% for predicting no change", "least_change_taken_as_resolved": "7%"}, "dielectric constant κ": {"bar": "missed, with an error in a change of 37% (45% among films), against a bar of 15% and 90% for predicting no change", "least_change_taken_as_resolved": "57%"}, "Tauc gap": {"bar": "missed, with an error in a change of 23%, against a bar of 9% and 39% for predicting no change", "least_change_taken_as_resolved": "26%"}, "mean bond length": {"bar": "missed, with an error in a change of 2.7% among films, against a bar of 2% and 22% for predicting no change", "least_change_taken_as_resolved": "4%"}, "mean coordination number": {"bar": "missed, with an error in a change of 13% (15% among films), against a bar of 10% and 69% for predicting no change", "least_change_taken_as_resolved": "17%"}}}, "known_limit": "In the comparison with measurements, five of nine films with much La or Zr had a calculated κ of 1.6 to 1.8 times the measured one, though two of LaLuO₃ had a third too little. So a rise in κ that comes from adding either may not be real.", "atoms_in_the_cell": {"Al": 4, "Hf": 9, "O": 69, "Ta": 6, "Zr": 15}, "density_g_per_cm3": 6.845, "youngs_modulus_gpa": 120.378, "mean_coordination": 6.147, "mean_bond_length_angstrom": 2.073, "formation_energy_ev_per_atom": -3.494, "static_dielectric_constant": 17.885, "refractive_index": 2.101, "tauc_gap_ev": 5.045, "bulk_modulus_gpa": 106.616, "shear_modulus_gpa": 45.882, "electronic_dielectric_constant": 4.265, "hse06_gap_between_levels_at_gamma_ev": 4.4, "failures": [], "structure_from_the_learned_potential": {"cubic_cell_side_angstrom": 10.859, "positions_angstrom": {"Al": [[5.507, 9.388, 7.707], [2.795, 8.061, 7.712], [0.458, 10.548, 3.765], [1.686, 6.81, 10.359]], "Hf": [[2.864, 8.956, 1.491], [0.09, 3.164, 3.445], [6.429, 3.609, 2.964], [5.732, 1.367, 5.582], [4.096, 3.091, 0.118], [10.425, 8.401, 1.758], [8.388, 0.885, 2.209], [3.418, 1.949, 3.064], [9.037, 6.238, 3.653]], "O": [[2.525, 9.781, 8.123], [9.035, 6.87, 7.866], [4.544, 8.004, 8.325], [3.406, 7.377, 10.794], [6.376, 5.207, 0.077], [7.999, 3.686, 7.383], [7.971, 10.477, 9.526], [0.19, 6.021, 6.066], [10.688, 3.133, 1.446], [5.242, 8.615, 4.014], [10.472, 9.93, 8.915], [3.51, 10.739, 2.854], [10.346, 0.214, 5.286], [10.83, 4.529, 8.612], [3.29, 8.018, 5.958], [2.851, 8.194, 3.353], [5.74, 2.821, 9.708], [8.222, 5.754, 5.527], [10.404, 4.944, 3.823], [2.496, 2.332, 1.218], [9.747, 6.489, 1.719], [7.125, 3.103, 4.981], [7.298, 7.657, 2.253], [10.8, 7.282, 9.573], [7.693, 0.693, 5.97], [7.011, 10.542, 1.191], [4.6, 3.516, 2.03], [1.535, 1.029, 7.142], [3.93, 4.849, 9.88], [0.997, 9.909, 2.14], [1.242, 7.794, 0.926], [1.292, 5.131, 0.051], [7.147, 8.762, 7.702], [0.062, 2.864, 5.575], [4.576, 1.057, 0.196], [9.736, 1.357, 7.545], [7.187, 2.308, 1.559], [9.324, 9.171, 6.529], [0.966, 8.14, 7.004], [2.534, 5.907, 4.478], [9.807, 0.533, 0.802], [0.377, 2.131, 10.058], [9.187, 2.081, 3.72], [2.324, 3.76, 7.036], [9.011, 8.474, 0.364], [8.997, 4.784, 10.512], [5.109, 10.309, 6.184], [4.364, 5.246, 6.408], [3.386, 1.206, 5.172], [3.203, 2.352, 9.158], [4.909, 8.928, 1.291], [2.242, 10.556, 0.04], [7.17, 10.618, 3.681], [5.626, 5.108, 4.176], [5.351, 1.882, 3.72], [2.114, 6.562, 8.539], [7.021, 7.462, 10.037], [8.121, 2.166, 9.87], [5.276, 2.785, 6.862], [1.014, 1.247, 3.13], [9.593, 10.099, 3.179], [6.13, 6.967, 6.127], [8.106, 8.267, 4.622], [1.504, 9.733, 4.989], [7.776, 5.073, 2.519], [5.285, 10.706, 8.897], [10.595, 7.75, 3.739], [6.007, 5.185, 8.286], [2.157, 3.206, 4.083]], "Ta": [[10.783, 3.99, 10.542], [7.895, 7.523, 6.395], [6.276, 9.165, 2.494], [0.158, 6.268, 7.916], [8.671, 10.151, 4.98], [1.891, 2.411, 5.935]], "Zr": [[3.336, 0.379, 9.34], [6.429, 4.728, 6.159], [5.106, 6.636, 9.838], [7.341, 4.015, 9.394], [6.489, 0.852, 10.378], [9.608, 0.883, 9.43], [4.332, 6.569, 4.775], [4.071, 4.017, 8.015], [8.815, 8.594, 9.263], [0.957, 0.992, 1.028], [7.955, 6.388, 0.729], [3.579, 9.8, 4.695], [0.466, 10.145, 7.06], [8.955, 2.423, 6.063], [1.321, 7.362, 4.971]]}}, "structure_relaxed_by_dft": {"cubic_cell_side_angstrom": 10.855, "positions_angstrom": {"Al": [[5.504, 9.394, 7.7], [2.794, 8.051, 7.707], [0.45, 10.54, 3.773], [1.68, 6.8, 10.358]], "Hf": [[2.858, 8.949, 1.47], [0.1, 3.158, 3.437], [6.438, 3.601, 2.977], [5.724, 1.373, 5.585], [4.089, 3.106, 0.127], [10.42, 8.407, 1.764], [8.387, 0.887, 2.212], [3.43, 1.946, 3.062], [9.052, 6.225, 3.668]], "O": [[2.524, 9.776, 8.111], [9.043, 6.866, 7.868], [4.545, 8.009, 8.316], [3.392, 7.391, 10.78], [6.372, 5.21, 0.087], [7.981, 3.682, 7.389], [7.967, 10.467, 9.522], [0.162, 6.042, 6.048], [10.687, 3.122, 1.444], [5.234, 8.607, 4.01], [10.479, 9.932, 8.921], [3.516, 10.733, 2.841], [10.34, 0.218, 5.285], [10.824, 4.514, 8.607], [3.285, 8.013, 5.949], [2.841, 8.204, 3.345], [5.733, 2.827, 9.724], [8.228, 5.735, 5.527], [10.433, 4.946, 3.818], [2.499, 2.32, 1.222], [9.742, 6.493, 1.73], [7.118, 3.085, 4.982], [7.281, 7.657, 2.246], [10.813, 7.278, 9.568], [7.684, 0.693, 5.981], [7.004, 10.545, 1.194], [4.609, 3.505, 2.035], [1.551, 1.035, 7.155], [3.93, 4.861, 9.893], [0.998, 9.908, 2.147], [1.233, 7.782, 0.931], [1.308, 5.11, 0.053], [7.144, 8.77, 7.673], [0.062, 2.851, 5.57], [4.559, 1.057, 0.186], [9.734, 1.353, 7.54], [7.191, 2.312, 1.554], [9.339, 9.155, 6.526], [0.978, 8.129, 7.01], [2.532, 5.907, 4.461], [9.801, 0.538, 0.801], [0.389, 2.118, 10.051], [9.178, 2.089, 3.713], [2.308, 3.78, 7.029], [9.01, 8.481, 0.369], [8.996, 4.782, 10.509], [5.106, 10.306, 6.181], [4.35, 5.259, 6.405], [3.398, 1.207, 5.164], [3.198, 2.375, 9.154], [4.9, 8.93, 1.272], [2.236, 10.545, 0.034], [7.172, 10.611, 3.678], [5.623, 5.087, 4.18], [5.361, 1.869, 3.715], [2.124, 6.54, 8.529], [7.03, 7.457, 10.015], [8.119, 2.162, 9.858], [5.264, 2.797, 6.864], [1.007, 1.241, 3.138], [9.586, 10.101, 3.179], [6.135, 6.944, 6.123], [8.09, 8.268, 4.627], [1.502, 9.732, 4.99], [7.78, 5.076, 2.532], [5.274, 10.716, 8.882], [10.58, 7.757, 3.74], [5.991, 5.188, 8.295], [2.157, 3.201, 4.076]], "Ta": [[10.782, 3.982, 10.53], [7.901, 7.509, 6.395], [6.263, 9.17, 2.486], [0.164, 6.26, 7.903], [8.662, 10.151, 4.993], [1.895, 2.417, 5.934]], "Zr": [[3.319, 0.396, 9.328], [6.418, 4.726, 6.168], [5.113, 6.643, 9.837], [7.338, 4.01, 9.397], [6.477, 0.855, 10.373], [9.61, 0.88, 9.431], [4.337, 6.562, 4.773], [4.051, 4.036, 8.019], [8.811, 8.592, 9.267], [0.959, 0.983, 1.04], [7.958, 6.379, 0.74], [3.577, 9.794, 4.682], [0.479, 10.135, 7.069], [8.952, 2.428, 6.064], [1.328, 7.365, 4.953]]}}, "run_times": ["melt and quench on the learned potential PET-MAD-S 1.6 (with VASP's single points, to correct its pressure), 6 runs (97 to 103 atoms): 5,214 to 7,336 s each on 4 vCPUs (AMD EPYC).", "r²SCAN+rVV10 relaxation in VASP, 6 runs (97 to 103 atoms): 253 to 852 s each on 16 vCPUs (AMD EPYC, Intel Xeon).", "r²SCAN response to a field in VASP, 4 runs (97 to 103 atoms): 1,366 to 2,378 s each on 16 vCPUs (AMD EPYC).", "r²SCAN response to a field in VASP (again, by damped steps, as the Born charges had missed their sum rule) (103 atoms): 2,064 s on 16 vCPUs (AMD EPYC).", "r²SCAN+rVV10 force constants in VASP, 4 runs (97 to 103 atoms): 343 to 757 s each on 16 vCPUs (AMD EPYC, Intel Xeon).", "r²SCAN+rVV10 elastic constants in VASP, 6 runs (97 to 103 atoms): 555 to 1,527 s each on 16 vCPUs (AMD EPYC, Intel Xeon).", "HSE06 levels in VASP, 4 runs (97 to 103 atoms): 193 to 303 s each on 16 vCPUs (AMD EPYC, Intel Xeon).", "r²SCAN optical spectrum in VASP, 4 runs (97 to 103 atoms): 332 to 689 s each on 16 vCPUs (AMD EPYC, Intel Xeon)."]}